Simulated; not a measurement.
{"formula": "Ca2Ni12As7", "space_group": "P-6", "property": "relaxed structure and formation energy", "method": {"name": "r²SCAN", "program": "dft", "known_error": "On compounds other than oxides and halides in our tests, it missed measured formation enthalpies by 0.06 eV per atom and volumes by 1.6% on average. Its competing phases and elements may have used any of our builds. Put on one zero, their energies agreed within 0.13 meV per atom in nine of ten, but about one magnetic run in fifty ended in another state."}, "notes": ["A learned potential took the relaxation's first steps, and DFT finished it. No distortion of lower symmetry was looked for, except any that an order of spins or orbitals brings, so the crystal may be unstable against one.", "The hull is built from a list of measured and predicted phases of these elements, in the same method. Most of those were relaxed by a learned potential and then loosely by DFT, which in a few left the potential's cell as it was.", "In our tests the cohesive energies of 22 transition metals missed by 0.4 eV per atom on average, and a compound carries its elements' errors in proportion.", "The states at the Fermi level are averaged over about 0.1 eV.", "A label such as Ca1 counts that element's sites, in the structure's order.", "The formation energy is relative to fcc Ca, ferromagnetic fcc Ni and black As (not its usual form).", "Our list of phases has no other structure of this formula, so none was compared."], "values": {"formation_energy_eV_per_atom": -0.487, "energy_above_hull_meV_per_atom": 9, "cohesive_energy_eV_per_atom": 4.3, "band_gap_eV": 0.0, "states_at_fermi_level_per_eV_per_atom": 0.71, "unenhanced_sommerfeld_coefficient_mJ_per_K2_per_mol_of_atoms": 1.68, "density_g_per_cm3": 7.59, "volume_Å3_per_atom": 13.63, "magnetic_order": "none", "dimensions_of_bonding": 3, "is_polar": false, "nearest_neighbours_Å": {"Ni–As": 2.25, "Ca–As": 2.95}, "neighbours": {"Ca1": "6 As at 2.98 Å [CaAs₆ trigonal prism]", "Ca2": "6 As at 2.95 Å [CaAs₆ trigonal prism; 3 more As at 3.82 Å]", "Ni1": "4 As (2 at 2.34 and 2 at 2.36 Å) and 5 Ni (1 at 2.54, 2 at 2.75 and 2 at 3.00 Å) [NiAs₄ tetrahedron, angles 107 to 114°]", "Ni2": "4 As (1 at 2.25, 1 at 2.31 and 2 at 2.38 Å) and 7 Ni at 2.54 to 2.78 Å [NiAs₄ tetrahedron, angles 95 to 114°]", "Ni3": "4 As (3 at 2.37 and 1 at 2.42 Å) and 5 Ni (2 at 2.64, 1 at 2.66 and 2 at 2.75 Å) [NiAs₄ tetrahedron]", "Ni4": "5 As (1 at 2.41, 2 at 2.54 and 2 at 2.64 Å) and 9 Ni at 2.66 to 3.00 Å", "As1": "9 Ni (3 at 2.25 and 6 at 2.54 Å)", "As2": "7 Ni at 2.31 to 2.64 Å and 2 Ca at 2.95 Å", "As3": "7 Ni at 2.36 to 2.42 Å and 2 Ca at 2.98 Å"}, "shortest_distances_of_other_pairs_Å": {"Ca–Ni": 3.07, "Ca–Ca": 3.8}, "lowest_mixture_of_other_formulas": [{"formula": "CaNi5As3", "space_group": "Cmcm", "share_of_atoms": 0.857, "formation_energy_eV_per_atom": -0.536, "structure_is_by_analogy": true}, {"formula": "Ni12As5", "space_group": "I4/m", "share_of_atoms": 0.099, "formation_energy_eV_per_atom": -0.224, "structure_is_by_analogy": true}, {"formula": "Ni11As8", "space_group": "P4_12_12", "share_of_atoms": 0.044, "formation_energy_eV_per_atom": -0.309, "structure_is_from": "the Materials Project"}], "energy_above_that_mixture_meV_per_atom": 9}, "structure": {"cell": {"a": 9.328, "c": 3.798}, "sites": [["Ca", "1a", 0, 0, 0], ["Ca", "1d", "1/3", "2/3", 0.5], ["Ni", "3j", 0.1015, 0.3886, 0], ["Ni", "3j", 0.3881, 0.2073, 0], ["Ni", "3k", 0.0422, 0.7574, 0.5], ["Ni", "3k", 0.5535, 0.1254, 0.5], ["As", "1e", "2/3", "1/3", 0], ["As", "3j", 0.0723, 0.6231, 0], ["As", "3k", 0.2623, 0.0356, 0.5]], "relaxed_in": "r²SCAN", "before_relaxation": {"source": "a calculated one from the Materials Project", "space_group": "P-6", "cell": {"a": 9.389, "c": 3.819}, "sites": [["Ca", "1a", 0, 0, 0], ["Ca", "1d", "1/3", "2/3", 0.5], ["Ni", "3j", 0.1034, 0.3884, 0], ["Ni", "3j", 0.3863, 0.2051, 0], ["Ni", "3k", 0.0423, 0.7571, 0.5], ["Ni", "3k", 0.5522, 0.1232, 0.5], ["As", "1e", "2/3", "1/3", 0], ["As", "3j", 0.0714, 0.6206, 0], ["As", "3k", 0.262, 0.0351, 0.5]]}}, "notes_on_the_results": {"notes": ["Through its 6 As, each Ca shares faces with 2 Ca, edges with 12 Ni, and corners with 18 Ni. Through their 4 As, Ni1 and Ni3 each share edges with 3 Ca and 5 Ni, and corners with 2 Ca and 14 Ni (Ni–As–Ni 106 to 149°). Through its 4 As, Ni2 shares edges with 1 Ca and 7 Ni, and corners with 4 Ca and 12 Ni (Ni–As–Ni 106 to 149°). Through its 5 As, Ni4 shares edges with 1 Ca and 11 Ni, and corners with 4 Ca and 12 Ni (Ni–As–Ni 106 to 141°).", "The relaxed crystal is itself among the listed phases, one from the Materials Project, and the Materials Project or the COD lists a sample in its space group.", "No lower state came from starting with parallel or opposed spins."]}, "run_times": {"relaxation_and_ground_state": ["r²SCAN single point, 3 runs (21 atoms): from 29 s (144 k-points, light settings) to 58 s (54 k-points, spin-polarised) on 4 vCPUs (AMD EPYC), summing to 2.1 min.", "r²SCAN single point, 11 runs: from 18 s (21 atoms, 144 k-points, spin-polarised, light settings) to 69 s (42 atoms, 80 k-points, spin-polarised, light settings) on 16 vCPUs (AMD EPYC), summing to 7.4 min.", "r²SCAN relaxation (21 atoms, 160 k-points, 5 steps): 28 s on 16 vCPUs (AMD EPYC).", "r²SCAN single point with band energies (21 atoms, 275 k-points, bands at 113 k-points): 68 s on 16 vCPUs (AMD EPYC).", "Together these used 2.5 vCPU-hours."]}}